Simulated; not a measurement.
{"formula": "ZrPdAl", "space_group": "P-62m", "property": "Bader charges", "method": {"name": "r²SCAN, with Bader's analysis of the density", "program": "our DFT code", "known_error": "In our tests on over 100 crystals, our DFT code's and VASP's mean charges of an element differed by 0.01 e in the median, and by about 0.3 e at most, in perchlorates, where our DFT code's match a calculation with all the electrons."}, "notes": ["Sites are numbered by element in the order of the structure's list, and are given only where an element's atoms differ by 0.05 e or more.", "A Bader charge is not an oxidation state: in a salt it's usually smaller, and in an alloy it also counts how the atoms share the space.", "Our own script averages the atoms' charges, and gives any maximum of the density on a bond between two like atoms of a non-metal or metalloid to those atoms.", "Electrons between the atoms, as in an electride, count as an atom's unless the density has a maximum there."], "structure": {"cell": {"a": 7.175, "c": 3.572}, "sites": [["Zr", "3f", 0.4045, 0, 0], ["Pd", "1a", 0, 0, 0], ["Pd", "2d", "1/3", "2/3", 0.5], ["Al", "3g", 0.7443, 0, 0.5]], "relaxed_in": "r²SCAN", "starting_structure": "a calculated one from the Alexandria database"}, "values": {"mean_charges_e": {"Zr": 1.61, "Pd": -2.62, "Al": 1.01}, "charges_of_unlike_sites_e": {"Pd1": -3.07, "Pd2": -2.39}, "mean_basin_volumes_Å3": {"Zr": 14.5, "Pd": 27.1, "Al": 11.5}}, "ground_state": {"method": "r²SCAN", "program": "our DFT code", "energy_above_hull_meV_per_atom": 0, "magnetic_order": "none"}, "run_times": {"this_property": ["Our DFT code, r²SCAN single point with Bader charges (9 atoms, 686 k-points): 35 s on 4 vCPUs (AMD EPYC)."]}}